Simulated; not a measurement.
{"formula": "TiPd4Zn3", "space_group": "Pmma", "property": "relaxed structure and formation energy", "method": {"name": "r²SCAN", "program": "dft", "known_error": "On alloys and other crystals with few anions or none in our tests, it missed measured formation enthalpies by 0.05 eV per atom and volumes by 1.5% on average. Its competing phases and elements may have used any of our builds. Put on one zero, their energies agreed within 0.13 meV per atom in nine of ten, but about one magnetic run in fifty ended in another state."}, "notes": ["A learned potential took the relaxation's first steps, and DFT finished it. No distortion of lower symmetry was looked for, except any that an order of spins or orbitals brings, so the crystal may be unstable against one.", "The hull is built from a list of measured and predicted phases of these elements, in the same method. Most of those were relaxed by a learned potential and then loosely by DFT, which in a few left the potential's cell as it was.", "In our tests the cohesive energies of 22 transition metals missed by 0.4 eV per atom on average, and a compound carries its elements' errors in proportion.", "The states at the Fermi level are averaged over about 0.1 eV.", "A label such as Pd1 counts that element's sites, in the structure's order.", "The formation energy is relative to ω-Ti (lower in r²SCAN than its usual form), fcc Pd (ferromagnetic in r²SCAN, unlike the real metal; the moments lower that metal by about 10 meV per Pd atom) and hcp Zn."], "values": {"formation_energy_eV_per_atom": -0.595, "energy_above_hull_meV_per_atom": 20, "cohesive_energy_eV_per_atom": 3.78, "band_gap_eV": 0.0, "states_at_fermi_level_per_eV_per_atom": 0.36, "unenhanced_sommerfeld_coefficient_mJ_per_K2_per_mol_of_atoms": 0.84, "density_g_per_cm3": 9.71, "volume_Å3_per_atom": 14.32, "magnetic_order": "none", "dimensions_of_bonding": 3, "is_polar": false, "nearest_neighbours_Å": {"Pd–Zn": 2.65, "Ti–Pd": 2.68}, "neighbours": {"Ti": "8 Pd at 2.68 Å and 4 Zn (2 at 2.85 and 2 at 2.94 Å) [cuboctahedron]", "Pd1": "6 Zn (4 at 2.66 and 2 at 2.67 Å), 2 Ti at 2.68 Å and 4 Pd (1 at 2.82, 1 at 2.88 and 2 at 2.92 Å) [cuboctahedron]", "Pd2": "6 Zn (1 at 2.65, 4 at 2.66 and 1 at 2.70 Å), 2 Ti at 2.68 Å and 4 Pd (1 at 2.81, 1 at 2.89 and 2 at 2.92 Å) [anticuboctahedron]", "Zn1": "8 Pd at 2.66 Å, 2 Ti at 2.85 Å and 2 Zn at 2.93 Å [cuboctahedron]", "Zn2": "8 Pd (2 at 2.66, 4 at 2.67 and 2 at 2.70 Å), 2 Zn at 2.85 Å and 2 Ti at 2.94 Å [anticuboctahedron]", "Zn3": "8 Pd (2 at 2.65 and 6 at 2.66 Å) and 4 Zn (2 at 2.85 and 2 at 2.93 Å) [anticuboctahedron]"}, "lowest_mixture_of_other_formulas": [{"formula": "PdZn", "space_group": "P4/mmm", "share_of_atoms": 0.5, "formation_energy_eV_per_atom": -0.596, "structure_is_from": "the Materials Project"}, {"formula": "TiPd2Zn", "space_group": "I4/mmm", "share_of_atoms": 0.5, "formation_energy_eV_per_atom": -0.634, "structure_is_from": "Alexandria"}], "energy_above_that_mixture_meV_per_atom": 20}, "structure": {"cell": {"a": 8.903, "b": 5.7, "c": 4.514}, "sites": [["Ti", "2a", 0, 0, 0], ["Pd", "4h", 0, 0.2528, 0.5], ["Pd", "4k", 0.25, 0.2536, 0.0802], ["Zn", "2b", 0, 0.5, 0], ["Zn", "2e", 0.25, 0, 0.5757], ["Zn", "2f", 0.25, 0.5, 0.5787]], "relaxed_in": "r²SCAN", "before_relaxation": {"source": "a guess, made by putting other elements into a known structure and scaling its cell", "space_group": "Pmma", "cell": {"a": 9.024, "b": 5.642, "c": 4.613}, "sites": [["Ti", "2a", 0, 0, 0], ["Pd", "4h", 0, 0.2516, 0.5], ["Pd", "4k", 0.25, 0.252, 0.0964], ["Zn", "2b", 0, 0.5, 0], ["Zn", "2e", 0.25, 0, 0.596], ["Zn", "2f", 0.25, 0.5, 0.5963]]}}, "notes_on_the_results": {"notes": ["Another structure of this formula, one from Alexandria in space group I4/mmm, lies 13 meV per atom below the crystal. That structure has a formation energy of −0.608 eV per atom and 14.3 Å³ per atom, and is listed with 8 atoms in its primitive cell. On its own mesh of k-points, that structure's gap is zero in r²SCAN.", "No lower state came from starting with parallel or opposed spins."]}, "run_times": {"relaxation_and_ground_state": ["The learned potential PET-MAD, first guess at the structure, which DFT may not use (16 atoms): 16 s on 4 vCPUs (AMD EPYC).", "r²SCAN single point, 2 runs (16 atoms): 8 s (144 k-points, light settings) and 12 s (48 k-points, spin-polarised) on 4 vCPUs (AMD EPYC).", "r²SCAN single point, 9 runs: from 6 s (16 atoms, 144 k-points, spin-polarised, light settings) to 20 s (32 atoms, 72 k-points, spin-polarised, light settings) on 16 vCPUs, summing to 1.7 min.", "r²SCAN relaxation (16 atoms, 180 k-points, 5 steps): 21 s on 16 vCPUs (Intel Xeon).", "r²SCAN single point with band energies (16 atoms, 180 k-points, bands at 205 k-points): 13 s on 16 vCPUs (AMD EPYC).", "Together these used 38 vCPU-minutes."]}}